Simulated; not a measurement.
{"formula": "PbBiOsO6", "space_group": "P-31c", "property": "magnetic ground state among collinear orders", "method": {"name": "r²SCAN", "program": "dft", "known_error": "On oxides and halides that come out as metals without a U in our tests, it told rightly whether a magnet has a net moment or is an antiferromagnet in 25 of 44, and gave moments to 32 of 38 that have no magnetic order. Its competing phases and elements may have used any of our builds. Put on one zero, their energies agreed within 0.13 meV per atom in nine of ten, but about one magnetic run in fifty ended in another state."}, "notes": ["The moments are spins alone, and a site's is that within a sphere whose radius is about 0.4 of its atom's shortest bond. That holds only a third to three quarters of a 4d or 5d ion's spin.", "The values with spin–orbit coupling rest on a further run, with no atom moved and the spins started along c. All the others leave it out.", "The polarisation is averaged over about 0.1 eV.", "Without a U, r²SCAN can turn an insulating oxide or halide with moments into a metal.", "The magnetic orders were compared without spin–orbit coupling, which is strong on Os, and can change which is lowest.", "r²SCAN can give a metal moments that are too large, or that the real one lacks, and can choose the wrong order."], "caution": "Some of these results are doubtful; see the notes after them.", "structure": {"cell": {"a": 5.637, "c": 9.791}, "sites": [["Pb", "2b", 0, 0, 0], ["Bi", "2c", "1/3", "2/3", 0.25], ["Os", "2d", "2/3", "1/3", 0.25], ["O", "12i", 0.0485, 0.3947, 0.6405]], "relaxed_in": "r²SCAN", "starting_structure": "a calculated one from the Alexandria database"}, "values": {"magnetic_order": "ferromagnetic", "kind_of_order_is_decided_in_this_method": true, "net_moment_μB_per_formula_unit": 1.0, "magnetisation_T": 0.086, "site_moments_μB": {"Os": 0.52}, "spin_polarisation_at_fermi_level_percent": 100, "whole_band_gap_of_the_insulating_spin_eV": 0.87, "with_spin_orbit": {"sizes_of_spin_moments_μB": {"Os": 0.46}, "net_spin_moment_μB_per_formula_unit": 0.9}, "without_it_on_the_same_k_points": {"sizes_of_spin_moments_μB": {"Os": 0.52}, "net_spin_moment_μB_per_formula_unit": 1.0}, "list_of_orders": [{"order": "parallel spins", "energy_meV_per_magnetic_atom": 0}, {"order": "spins opposed in none of the Os–Os pairs at 5.64 Å and half at 5.88 Å", "energy_meV_per_magnetic_atom": 11.9}, {"order": "spins opposed in none of the Os–Os pairs at 5.64 Å and all at 5.88 Å", "energy_meV_per_magnetic_atom": 29}, {"order": "spins opposed in 2/3 of the Os–Os pairs at 5.64 Å and 1/3 at 5.88 Å (0.4 μB on Os)", "energy_meV_per_magnetic_atom": 64}]}, "ground_state": {"method": "r²SCAN", "program": "dft", "energy_above_hull_meV_per_atom": 39}, "notes_on_the_results": {"notes": ["By their coarse meshes of k-points, the list's energies can be several meV off.", "This is the lowest state found from 14 collinear starts. The list's distances and energies, per Os, are from rougher runs with fewer k-points, on one structure close to the final one. With the full k-points, and relaxed only where that promised a gain, the best other state lies 11.3 meV per Os higher. The list leaves out further states, from +67 up.", "It is a half-metal, with its gap in the minority spin."]}}